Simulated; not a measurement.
{"formula": "Ti2PtN", "space_group": "R-3m", "property": "electric field gradients and quadrupole couplings", "method": {"name": "r²SCAN", "program": "dft", "known_error": "In our tests on 74 crystals, 83 quadrupole couplings of various elements lay typically 10% from the measured ones, and within 25% four times in five, though small ones can be far off."}, "notes": ["The gradients are for atoms at rest. Vzz is the tensor's principal value of largest size. A coupling is the size of eQVzz/h, for the isotope's tabulated quadrupole moment Q (Stone, IAEA, INDC(NDS)-0833, 2021).", "Spin–orbit coupling is left out, which can move the gradients at and beside Pt. In our tests it moved some heavy elements' by next to nothing, and Bi's in Bi₂Se₃ by over half."], "caution": "Some of these results are doubtful; see the notes after them.", "values": {"sites": {"Ti": {"Vzz_1e21_V_per_m2": 0.01}, "Pt": {"Vzz_1e21_V_per_m2": null}, "N": {"Vzz_1e21_V_per_m2": 0.05, "asymmetry": 0.0, "Vzz_axis": "along c", "isotope": "14N", "quadrupole_coupling_size_MHz": 0.024, "highest_NQR_line_MHz": 0.018}}}, "structure": {"cell": {"a": 2.955, "c": 20.099}, "sites": [["Ti", "6c", 0, 0, 0.2249], ["Pt", "3a", 0, 0, 0], ["N", "3b", 0, 0, 0.5]], "relaxed_in": "r²SCAN", "starting_structure": "a calculated one from the Alexandria database"}, "ground_state": {"method": "r²SCAN", "program": "dft", "energy_above_hull_meV_per_atom": 78, "magnetic_order": "none"}, "notes_on_the_results": {"notes": ["In 10²¹ V/m², Vzz comes out as −9.86 (asymmetry 0.00) at Pt. That isn't given as a value, since it's what is left of large parts that cancel, on which our codes have disagreed.", "By Löwdin's projections, N's p orbital along the axis of Vzz holds 1.42 electrons, and the two across it 1.42 each on average. These counts move charge from anions to cations, so they compare only between sites with like neighbours, and to about 0.03 electron. In our tests an imbalance of under 0.2 electron followed the gradient poorly.", "At Ti, a coarser mesh of k-points may change the gradient by up to a quarter, or by 0.04 × 10²¹ V/m² where it is small.", "At Ti the asymmetry comes out as 0.00, and 49Ti's coupling and highest NQR line as 0.052 and 0.011 MHz. Only Vzz is given as a value, and it shows only that the gradient is near zero, since in a metal so small a one may be mostly the k-mesh's noise.", "The remaining notes are on the crystal's structure and ground state.", "Another structure of this formula, one from Alexandria in space group Cmcm, lies 57 meV per atom below the crystal."]}, "run_times": {"this_property": ["r²SCAN single point with electric field gradients, 2 runs (4 atoms): 13 s (25,600 k-points) and 14 s (9,216 k-points) on 16 vCPUs.", "r²SCAN single point (4 atoms, 5,324 k-points): 34 s on 4 vCPUs (Intel Xeon).", "Together these used 9.5 vCPU-minutes."]}}